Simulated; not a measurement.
{"formula": "YInAl2", "space_group": "P4/mmm", "property": "optical response and colour of a metal", "method": {"name": "r²SCAN", "program": "dft", "known_error": "In our tests on 21 metals, its reflectance near 633 nm missed the measured one by 4 percentage points in the median, but by 19 to 28 in copper, TiN and AuAl₂, and in an earlier test by 38 in VN."}, "notes": ["The spectrum is that of independent particles, without local fields or spin–orbit coupling. The free electrons' damping isn't calculated, but taken as 0.1 eV. The transitions between bands are smeared by 0.1 eV, and their lifetimes, which would smooth peaks and dips, are left out.", "A reflectance is a flat surface's at normal incidence, and the colour is that of its mirror reflection in daylight. They and ε are means over polarisations. The film is free-standing and has that mean ε, and the sunlight is AM1.5G. The sphere is far smaller than the wavelength, and a value for a range is a mean over photon energy.", "The lowest plasmon is taken as the first energy at which ε₁ rises through zero with an ε₂ under 2, or under 5 if that zero is sharp. The strongest peak of energy loss can lie far higher. Over 8 eV ε₁ often grazes zero, so the plasmon can be many eV wide, and another zero could have counted. Its energy hasn't been tested against measurement."], "structure": {"cell": {"a": 4.395, "c": 4.316}, "sites": [["Y", "1a", 0, 0, 0], ["In", "1c", 0.5, 0.5, 0], ["Al", "2e", 0, 0.5, 0.5]], "relaxed_in": "r²SCAN", "starting_structure": "a calculated one from the Alexandria database"}, "values": {"unscreened_plasma_energy_of_free_electrons_eV": 6.01, "least_unscreened_plasma_energy_over_polarisations_eV": 5.83, "polarisation_of_plasmon_and_onset": "none, as they are those of the mean ε", "lowest_plasmon_eV": 13.75, "interband_onset_eV": null, "reflectance_percent": {"450 nm": 67, "550 nm": 69, "633 nm": 64, "650 nm": 63}, "permittivity_at_633_nm": {"ε1": 3.2, "ε2": 42}, "interband_ε2": {"0.5 eV": 10, "0.75 eV": 7.7, "1 eV": 13, "1.25 eV": 17, "1.5 eV": 29, "2 eV": 42, "3 eV": 15, "5 eV": 8.9}, "colour_CIELAB": {"L*": 86, "a*": -4, "b*": 0, "C*": 4}, "sunlight_absorbed_by_an_opaque_piece_percent": 36, "daylight_through_a_10_nm_film_percent": 10, "width_of_hyperbolic_range_eV": 0.0, "absorption_of_a_small_sphere_in_water_um2_per_um3": {"400 to 700 nm": 9.5, "700 to 1350 nm": 4.6}, "mean_interband_ε2_from_800_to_2500_nm": 15}, "ground_state": {"method": "r²SCAN", "program": "dft", "energy_above_hull_meV_per_atom": 64, "magnetic_order": "none"}, "notes_on_the_results": {"notes": ["The free electrons' plasma energy is 6.01 eV (5.8 across c and 6.3 along c). The mean ε₁ first rises through zero at 1.06 eV, but with an ε₂ of 17 that is too damped to count as a plasmon. The lowest zero that is sharp, or has little loss, is the plasmon at 13.75 eV.", "Up to 8 eV, the mean ε₂ of the transitions between bands has a local peak of 42 at 2.0 eV. It is already over 1 at 0.3 eV, the lowest energy that is looked at, so no onset is given. A clear window, in which it stays under 1 just above the plasmon, is looked for only where the plasmon lies under 5 eV.", "At 633 nm, depending on the polarisation, it reflects 65% across c and 62% along c, a contrast of 2 points by the unrounded values.", "Between 0.5 and 5 eV, a small sphere of it in water absorbs with its most prominent peak at 1.03 eV, where its cross-section for each volume is 6.3 μm² per μm³ and ε is −5.0 + 16i for the polarisation that absorbs most. By 5 eV that cross-section has risen further, to 58. The sphere's plasmon needs ε₁ near −3.5 and a small ε₂.", "From 1.04 eV to 1.11 eV, ε₁ is negative for one polarisation and positive for another. But to count as hyperbolic it has to be larger in size than ε₂ in both, and no such range is 0.05 eV wide. Within that stretch it comes nearest at 1.08 eV, where ε is 2.4 + 18i across c and −2.0 + 16i along c."]}, "run_times": {"this_property": ["r²SCAN single point with independent-particle optics (4 atoms, 686 k-points, 46 bands, k·p interpolation between the k-points): 26 s on 4 vCPUs (AMD EPYC)."]}}